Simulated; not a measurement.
{"formula": "LiGdSn", "space_group": "P6_3mc", "property": "band gap", "method": {"name": "HSE06, without phonons or spin–orbit coupling", "program": "dft", "known_error": "In our tests HSE06 closed several narrow gaps, of up to 0.3 eV, and an optical one of 0.75 eV. A zero can also be false where the real crystal has a lower symmetry."}, "notes": ["The remaining notes are on the crystal's structure and ground state.", "A non-collinear magnetic order, of which none was calculated, may be lower.", "r²SCAN can choose the wrong magnetic order in a metal."], "caution": "The crystal's structure or ground state is in some doubt; see the notes after the results.", "values": {"band_gap_eV": 0.0}, "structure": {"cell": {"a": 9.415, "c": 7.438}, "sites": [["Li", "2b", "1/3", "2/3", 0], ["Li", "6c", 0.1668, 0.8332, 0.3875], ["Gd", "2a", 0, 0, 0.176], ["Gd", "6c", 0.489, 0.511, 0.6807], ["Sn", "2b", "1/3", "2/3", 0.4127], ["Sn", "6c", 0.1668, 0.8332, 0.9439]], "relaxed_in": "r²SCAN", "starting_structure": "a calculated one from the Materials Project"}, "ground_state": {"method": "r²SCAN", "program": "dft", "energy_above_hull_meV_per_atom": 0, "band_gap_eV": 0.0, "band_gap_with_spin_orbit_eV": 0.0, "magnetic_order": "ferrimagnetic", "kind_of_order_is_decided_in_this_method": false}, "notes_on_the_results": {"notes": ["The valence and conduction bands overlap, by at least 0.26 eV.", "Neither spin has a gap at the Fermi level in HSE06.", "The remaining notes are on the crystal's structure and ground state.", "Learned potentials relaxed some other structures of this formula and put them higher, and DFT didn't calculate them, so one may still be lower.", "The magnetic order is undecided, since the lowest states are too close to rank with confidence. Its opposed Gd moments are equal, as in an antiferromagnet, and it counts as ferrimagnetic only because no symmetry relates their sites."]}, "run_times": {"this_property": ["HSE06 single point with band energies, 2 runs (24 atoms, 36 k-points, bands at 11 k-points, spin-polarised): 4.0 to 4.2 min each on 32 vCPUs (AMD EPYC).", "PBEsol+U single point, 2 runs (24 atoms, 2×2×2 k-mesh, spin-polarised): 21 to 24 s each on 4 vCPUs (AMD EPYC).", "PBEsol+U search for the lowest filling of the orbitals (24 atoms, 2×2×2 k-mesh, spin-polarised, light settings): 2.4 min on 4 vCPUs (AMD EPYC).", "Together these used 4.6 vCPU-hours."]}}